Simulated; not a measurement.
{"formula": "KCrP2Se4S3", "space_group": "C2", "property": "Bader charges", "method": {"name": "r²SCAN+rVV10, with Bader's analysis of the density", "program": "our DFT code", "known_error": "In our tests on over 100 crystals, our DFT code's and VASP's mean charges of an element differed by 0.01 e in the median, and by about 0.3 e at most, in perchlorates, where our DFT code's match a calculation with all the electrons."}, "notes": ["Sites are numbered by element in the order of the structure's list, and are given only where an element's atoms differ by 0.05 e or more.", "A Bader charge is not an oxidation state: in a salt it's usually smaller, and in an alloy it also counts how the atoms share the space.", "Our own script averages the atoms' charges, and gives any maximum of the density on a bond between two like atoms of a non-metal or metalloid to those atoms.", "The remaining notes are on the crystal's structure and ground state.", "Without a U, the gap in r²SCAN+rVV10 of a compound with moments on an open d shell can be several times too narrow.", "r²SCAN+rVV10 can choose the wrong magnetic order, or give one to a crystal that really has none."], "caution": "The crystal's structure or ground state is in some doubt; see the notes after the results.", "values": {"mean_charges_e": {"K": 0.86, "Cr": 1.32, "P": 0.97, "Se": -0.47, "S": -0.74}, "charges_of_unlike_sites_e": {"Se1": -0.5, "Se2": -0.45, "S1": -0.62, "S2": -0.8}, "mean_basin_volumes_Å3": {"K": 23.0, "Cr": 10.5, "P": 12.8, "Se": 33.3, "S": 27.6}}, "structure": {"cell": {"a": 8.712, "b": 9.998, "c": 6.431, "beta": 100.06}, "sites": [["K", "2a", 0, 0, 0], ["Cr", "2b", 0, 0.4725, 0.5], ["P", "4c", 0.2032, 0.8225, 0.5773], ["Se", "4c", 0.1521, 0.6453, 0.7495], ["Se", "4c", 0.1864, 0.2985, 0.6995], ["S", "2b", 0, 0.947, 0.5], ["S", "4c", 0.1576, 0.4499, 0.2303]], "relaxed_in": "r²SCAN+rVV10", "starting_structure": "a calculated one from the Open Quantum Materials Database"}, "ground_state": {"method": "r²SCAN+rVV10", "program": "our DFT code", "energy_above_hull_meV_per_atom": 4, "magnetic_order": "antiferromagnetic"}, "notes_on_the_results": {"notes": ["The remaining notes are on the crystal's structure and ground state.", "The crystal's relaxation moved far from the starting structure."]}, "run_times": {"this_property": ["Our DFT code, r²SCAN+rVV10 single point with Bader charges (22 atoms, 80 k-points, spin-polarised): 34 s on 16 vCPUs (AMD EPYC)."]}}